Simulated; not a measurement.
{"formula": "Bi3InMo2O12", "space_group": "C2/c", "property": "point defect", "of": {"defect": "O vacancy", "site": ["O", "8f", 0.0957, 0.0428, 0.7197]}, "method": {"name": "r²SCAN supercell at one k-point, searched from several starting structures in PBEsol, corrected for its size, and set against HSE06's band edges", "program": "VASP 6.6.1, with our DFT code for the band edges and the permittivity, and pydefect 0.10.1 for the correction", "known_error": "Seven anion vacancies' levels were 0.6 eV from measured ones on average; formation energies were 0.5 eV off for Schottky and Frenkel pairs, nearly all in halides, and a like calculation of neutral oxygen vacancies was 0.8 eV off."}, "notes": ["The remaining notes are on the crystal's structure and ground state.", "With spin–orbit coupling a gap in r²SCAN is usually too narrow, so it needn't be nearer the real one than the gap without."], "caution": "Some of these results are doubtful; see the notes after them.", "values": {"host_band_gap_eV": 3.96, "stable_charges": [2, 0], "further_charges_may_be_stable": true, "transition_levels": [{"charges": "+2/0", "above_valence_band_eV": 3.23, "below_conduction_band_eV": 0.73}], "formation_energy_with_fermi_level_at_valence_band_top_eV": {"+2": -3.92, "0": 2.53}, "formation_energy_with_fermi_level_in_mid_gap_eV": 0.04, "growth_for_these_energies": {"favours_the_defect": "most", "chemical_potentials_from_elements_at_0_K_eV": {"O": -2.39}, "in_equilibrium_with": ["elemental Bi", "solid In₂O₃ from the Materials Project", "solid MoO₂ from the Materials Project"]}, "opposite_growth": {"chemical_potentials_from_elements_at_0_K_eV": {"O": -1.1}, "in_equilibrium_with": ["O₂ gas at 1000 K and 1 bar"], "adds_to_formation_energy_eV": 1.29}}, "structure": {"cell": {"a": 17.058, "b": 11.62, "c": 5.37, "beta": 104.87}, "sites": [["Bi", "4e", 0, 0.1601, 0.25], ["Bi", "8f", 0.1563, 0.3822, 0.4352], ["In", "4e", 0, 0.5937, 0.25], ["Mo", "8f", 0.1683, 0.1276, 0.9274], ["O", "8f", 0.0516, 0.2921, 0.5255], ["O", "8f", 0.0854, 0.477, 0.0869], ["O", "8f", 0.0957, 0.0428, 0.7197], ["O", "8f", 0.1159, 0.2146, 0.118], ["O", "8f", 0.2163, 0.2126, 0.7381], ["O", "8f", 0.2466, 0.045, 0.1326]], "relaxed_in": "r²SCAN", "starting_structure": "a guess, made by putting other elements into another crystal's structure, and relaxing or resizing it with learned potentials"}, "ground_state": {"method": "r²SCAN", "program": "our DFT code", "energy_above_hull_meV_per_atom": 0, "magnetic_order": "none"}, "notes_on_the_results": {"notes": ["Charges from +2 to 0 were calculated, in a supercell of 72 atoms whose images lie 10.6 Å apart. There, at one mean-value k-point, away from Γ, VASP relaxed eight defect structures with PBEsol, and then, with r²SCAN, the best at each charge that the defect held. A relaxation stops, often at its first step in the second functional, once it is predicted to gain under 4 meV more in the first or 8 meV in the second, and that gain is counted. One that runs out of steps may have up to 50 meV left. The size correction (after Kumagai and Oba) uses a static permittivity of 21 to 27 by axis. Of three sites it is on the one that is lowest at a charge of +2, by 0.37 and 0.51 eV in PBEsol. Its other charges were started only there, and on another site its levels may differ. Of the six sites that O has, only three were calculated.", "Aligned by the mean electrostatic potential, HSE06's valence-band top lies 0.49 eV below r²SCAN's, and its conduction-band bottom 0.29 eV above r²SCAN's, whose gap is 3.18 eV with the supercell's settings. These values leave out spin–orbit coupling, which narrows the ground state's gap by 0.15 eV. Unless it is said below, a deep level stays put while those edges move, so its depth changes by that edge's shift.", "The level (+2/0) takes more than one electron at once, but there the charge +1 lies 0.07 eV higher with its electron self-trapped (and its self-interaction taken out), so near that a negative U isn't shown.", "At a charge of +2, one O atom nearby moves 2.9 Å, into the empty site (so that the vacancy is then on that atom's site), and then has 1 Mo at 1.74 Å. At a charge of 0, its nearest Mo (at first 1.74 Å away) moves about 0.05 Å inwards.", "The following capture's numbers are only for information, and aren't settled, since one of its two states is never stable. At a charge of +1 the defect can capture a hole from the valence-band top, which frees 3.29 eV. The atoms then move, by 2.6 amu^½ Å in mass-weighted distance, and give 0.81 eV to phonons, so the emission peaks at 2.49 eV. Of that relaxation, 0.28 eV is the correction for the cell's size, mostly for the ions' polarisation beyond it. The motion and its forces are only those within the cell. By the forces that set off that motion, the phonons' mean energy is 76 meV, and so the Huang–Rhys factor is 11. That makes the band 0.58 eV wide at half its height in the cold, and 0.61 eV at 300 K. The two states' parabolas cross 1.9 eV up, which is the classical barrier to capture without light. Any error in HSE06's gap passes into these energies. This capture is at the level (+2/+1), 3.29 eV above the valence-band top and 0.66 eV below the conduction-band bottom. That isn't among the levels above, since the state at a charge of +1 misses being stable by 0.07 eV where it comes nearest. In that state the electron traps itself. 62% of its orbital is on one Mo, with 13% in all on two O nearby. The Mo's 4 bonds to O, of 1.74 to 1.85 Å, lengthen by 0.06 Å.", "No run was made at a negative charge, since the search stops where PBEsol shows no level of the defect's own for more electrons, so such a state isn't ruled out.", "With the Fermi level at the valence-band top, the formation energy is −0.63 eV at a charge of +1. By these runs that charge is never stable.", "O₂ is taken as no richer than at 1000 K and 1 bar, and all else is at 0 K. With the Fermi level less than 1.96 eV above the valence-band top its energy is below zero, so it would form until it had pushed the Fermi level back.", "At a charge of +2 the vacancy has moved from the site that is named to a neighbouring one, which may be of another kind. Only the nearest neighbours are listed, so longer bonds may be left out. In such a compound of Bi and Mo, HSE06's gap may be too wide as well as too narrow, and the levels' depths err with it. The edges' error also passes into the formation energies of charged states, and of those with a shallow or localised carrier.", "The remaining notes are on the crystal's structure and ground state.", "The ground state's band edges weren't searched for again with spin–orbit coupling, so its gap with that may be too wide.", "Without spin–orbit coupling, a wide gap in r²SCAN of an oxide of Bi is typically within about 10% of the measured edge of absorption."]}, "run_times": {"this_property": ["Our DFT code, r²SCAN single point (36 atoms, 24 k-points): 15 s on 4 vCPUs (AMD EPYC).", "Our DFT code, r²SCAN single point (36 atoms, 105 k-points): 13 s on 16 vCPUs (AMD EPYC).", "Our DFT code, HSE06 single point with band energies (36 atoms, 12 k-points, bands at 4 k-points): 4.5 min on 16 vCPUs (Intel Xeon).", "Our DFT code, r²SCAN single point with band energies (36 atoms, 45 k-points, bands at 4 k-points): 21 s on 16 vCPUs (Intel Xeon).", "Our DFT code, r²SCAN DFPT Γ-point phonons, permittivity and Born charges with their ground state (36 atoms, 24 k-points, further k-points of its own for the field's response): 4.0 min on 16 vCPUs (Intel Xeon).", "pydefect, finite-size charge corrections, 11 runs: 2 to 4 s each on 4 vCPUs, summing to 24 s.", "Its runs, timed or not, include those on the perfect crystal, and any on an element, but not those behind its hull of competing phases."]}}